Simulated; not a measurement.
{"material": "amorphous BScO₃ on GaN", "family": "amorphous insulators on GaN and silicon carbide", "design": {"channel": "GaN", "host": "B", "guest": "Sc", "share": 0.5, "nitrogen": 0}, "what": "one cell of amorphous BScO₃", "formula": "Sc24B24O72", "method": "Quenched from the melt with the learned potential PET-MAD, which also gave the vibrations, and relaxed with its cell in r²SCAN (our DFT code). The gap with vibrations is from one snapshot, so its difference from the gap at rest is noisy. A gap is at Γ. It passes over one filled level for every 20 anions, and up to as many empty ones that are spread over fewer than ten atoms. The optical permittivity is from r²SCAN in VASP.", "check_against_measurements": {"summary": "Barriers for holes were compared with 18 photoemission values from three groups, mostly of simple oxides on GaN. A change of insulator within one group's values was 0.63 eV off, against 1.03 eV for predicting no change, but among the metal oxides alone it was hardly better than predicting no change. Barriers for electrons failed the same check (1.6 eV off, no better than no change), and oxynitrides, the interface's own dipole and the other properties are unchecked.", "properties": {"barrier for holes": {"bar": "missed, with an error in a change of 0.63 eV, where 0.5 was allowed and predicting no change gives 1.03", "least_change_taken_as_resolved": "0.65 eV"}}, "failed": {"barrier for electrons": "an error in a change of 1.63 eV, against a bar of 0.50 and 1.60 for predicting no change"}}, "known_limit": "Against 12 measured cases on GaN and SiC, ten of this method's conduction edges were within about 0.8 eV, as often high as low. MgO's was about 3 eV too low, and that of an oxide of Al and Ti 1.5 eV too high. So a change in the barrier for electrons between insulators was no better than predicting none.", "caveats": ["By our own rule, a cell is partly crystallised if its cations' strongest Bragg peak is over half a perfect crystal's. Glassy ones have 0.15 to 0.4 of it, and some lie between.", "The hybrid's gaps of these glasses can miss those of real films by about 2 eV either way. Silica's is 9.9 eV against a measured 8.9 (Afanas'ev and Stesmans, 2000), and MgO's barriers on GaN are 2.3 eV for holes and 0.1 for electrons, against a measured 1.2 and 2.8 (Supardan and colleagues, 2019)."], "quench_ps": 13.8, "partly_crystallised": false, "density_g_cm3": 2.745, "optical_permittivity_zz": 3.047, "gap_ev": {"r2scan": 4.845, "hse06": 5.865, "dielectric_dependent_pbe0": 7.438, "dielectric_dependent_pbe0_with_vibrations": 7.02}, "cations": {"B": {"anions_around": 3.125, "median_bond_angstrom": 1.382}, "Sc": {"anions_around": 6.125, "median_bond_angstrom": 2.131}}, "largest_force_left_ev_angstrom": 0.034, "structure_from_learned_potential": {"lattice_angstrom": [[11.531, 0.0, 0.0], [0.0, 11.531, 0.0], [0.0, 0.0, 11.531]], "sites_fractional": [["O", 0.2759, 0.3036, 0.547], ["B", 0.5339, 0.4432, 0.4732], ["O", 0.2184, 0.0165, 0.1183], ["O", 0.0955, 0.0302, 0.667], ["B", 0.7584, 0.0278, 0.7708], ["O", 0.4006, 0.5685, 0.9605], ["B", 0.0906, 0.2792, 0.2559], ["Sc", 0.5673, 0.6209, 0.956], ["O", 0.8993, 0.5715, 0.0917], ["B", 0.0418, 0.5903, 0.5992], ["O", 0.4449, 0.1095, 0.4852], ["O", 0.9844, 0.5041, 0.8198], ["O", 0.9107, 0.2715, 0.7306], ["Sc", 0.3009, 0.1764, 0.1014], ["O", 0.5143, 0.4389, 0.593], ["O", 0.7639, 0.7237, 0.5098], ["O", 0.4196, 0.2204, 0.6654], ["O", 0.4548, 0.1033, 0.0095], ["Sc", 0.5481, 0.9615, 0.4155], ["Sc", 0.0309, 0.0071, 0.1342], ["O", 0.984, 0.6994, 0.8848], ["O", 0.0119, 0.6861, 0.2562], ["O", 0.7386, 0.3378, 0.6428], ["O", 0.0028, 0.5661, 0.4875], ["O", 0.7043, 0.2476, 0.3744], ["B", 0.5202, 0.5322, 0.6766], ["Sc", 0.7154, 0.3436, 0.0202], ["O", 0.811, 0.4046, 0.1677], ["B", 0.9699, 0.2742, 0.6218], ["B", 0.1983, 0.2067, 0.8687], ["O", 0.6428, 0.1888, 0.0379], ["Sc", 0.8643, 0.9859, 0.3385], ["O", 0.0868, 0.8837, 0.2753], ["B", 0.3274, 0.2962, 0.6513], ["Sc", 0.7476, 0.0231, 0.0373], ["O", 0.1241, 0.2808, 0.3726], ["O", 0.2264, 0.0725, 0.3933], ["B", 0.6099, 0.3019, 0.3403], ["O", 0.8022, 0.8729, 0.9493], ["Sc", 0.1274, 0.4269, 0.7739], ["O", 0.9362, 0.8993, 0.7092], ["O", 0.4579, 0.3063, 0.0643], ["O", 0.5971, 0.1698, 0.6129], ["Sc", 0.3837, 0.3947, 0.9059], ["O", 0.2269, 0.109, 0.8069], ["Sc", 0.2394, 0.8632, 0.9955], ["O", 0.5253, 0.64, 0.6419], ["B", 0.9048, 0.33, 0.1526], ["O", 0.6347, 0.4911, 0.0469], ["B", 0.4852, 0.1609, 0.5815], ["Sc", 0.0414, 0.6661, 0.0701], ["O", 0.1939, 0.6108, 0.131], ["O", 0.0933, 0.2607, 0.856], ["O", 0.3942, 0.2409, 0.2422], ["O", 0.1515, 0.9227, 0.8391], ["Sc", 0.3208, 0.2196, 0.3965], ["B", 0.2704, 0.6701, 0.1944], ["O", 0.7832, 0.091, 0.8664], ["O", 0.154, 0.2341, 0.1705], ["O", 0.301, 0.3627, 0.7435], ["O", 0.91, 0.8202, 0.3588], ["O", 0.9808, 0.6532, 0.6794], ["B", 0.9961, 0.9642, 0.6327], ["Sc", 0.5918, 0.709, 0.4939], ["O", 0.5272, 0.4835, 0.7872], ["O", 0.9913, 0.0947, 0.3022], ["O", 0.9635, 0.9801, 0.5192], ["Sc", 0.8738, 0.6527, 0.3941], ["Sc", 0.256, 0.9459, 0.2745], ["O", 0.9886, 0.3393, 0.2324], ["B", 0.0096, 0.7964, 0.2934], ["B", 0.4881, 0.9897, 0.0301], ["B", 0.72, 0.8368, 0.8705], ["O", 0.5875, 0.8735, 0.5579], ["O", 0.2873, 0.434, 0.3684], ["O", 0.275, 0.2518, 0.9464], ["O", 0.7573, 0.3373, 0.8473], ["O", 0.5867, 0.3356, 0.2271], ["O", 0.9275, 0.2158, 0.5299], ["O", 0.7064, 0.9158, 0.7748], ["B", 0.9816, 0.6193, 0.7978], ["Sc", 0.5808, 0.3129, 0.7307], ["O", 0.2489, 0.7089, 0.9273], ["B", 0.5271, 0.2094, 0.9972], ["Sc", 0.7511, 0.1792, 0.5276], ["O", 0.7715, 0.5804, 0.2621], ["O", 0.2255, 0.5014, 0.9004], ["O", 0.8888, 0.2602, 0.0579], ["Sc", 0.5909, 0.5451, 0.2144], ["O", 0.5236, 0.3344, 0.423], ["O", 0.8494, 0.9864, 0.1671], ["O", 0.5487, 0.6799, 0.122], ["O", 0.5914, 0.957, 0.0811], ["O", 0.7246, 0.0132, 0.4384], ["O", 0.6569, 0.7415, 0.8763], ["O", 0.426, 0.9663, 0.2829], ["O", 0.3324, 0.6175, 0.284], ["B", 0.8024, 0.3235, 0.7396], ["B", 0.8317, 0.5277, 0.1722], ["B", 0.2874, 0.5992, 0.9319], ["Sc", 0.0674, 0.1171, 0.4492], ["O", 0.0619, 0.8433, 0.0469], ["O", 0.7807, 0.0612, 0.6611], ["O", 0.4224, 0.452, 0.2101], ["O", 0.4118, 0.9023, 0.0143], ["O", 0.1479, 0.5403, 0.6261], ["O", 0.5646, 0.5382, 0.4114], ["O", 0.9856, 0.0493, 0.9692], ["B", 0.342, 0.4975, 0.2888], ["B", 0.4629, 0.3304, 0.1889], ["O", 0.0669, 0.3362, 0.618], ["O", 0.5219, 0.263, 0.8831], ["B", 0.1578, 0.0179, 0.7712], ["Sc", 0.151, 0.4273, 0.4837], ["Sc", 0.7572, 0.8933, 0.5878], ["Sc", 0.4859, 0.8279, 0.1846], ["Sc", 0.9354, 0.1949, 0.9018], ["Sc", 0.9779, 0.8761, 0.8879], ["O", 0.5625, 0.7979, 0.3417], ["O", 0.2986, 0.7872, 0.1768]]}, "structure_after_r2scan": {"lattice_angstrom": [[11.712, -0.039, -0.05], [-0.039, 11.531, 0.067], [-0.05, 0.067, 11.158]], "sites_fractional": [["O", 0.2516, 0.2771, 0.5537], ["B", 0.5716, 0.4374, 0.4719], ["O", 0.2284, 0.0057, 0.1165], ["O", 0.089, 0.039, 0.6662], ["B", 0.76, 0.0332, 0.7705], ["O", 0.3925, 0.5739, 0.9569], ["B", 0.0642, 0.2364, 0.2623], ["Sc", 0.5608, 0.622, 0.9466], ["O", 0.9223, 0.5667, 0.0941], ["B", 0.0516, 0.5939, 0.5872], ["O", 0.4475, 0.1126, 0.4809], ["O", 0.989, 0.5126, 0.8087], ["O", 0.9033, 0.2889, 0.7336], ["Sc", 0.2974, 0.1704, 0.1055], ["O", 0.5265, 0.4335, 0.5872], ["O", 0.7664, 0.728, 0.5104], ["O", 0.4195, 0.2282, 0.6593], ["O", 0.446, 0.0975, 0.0145], ["Sc", 0.548, 0.9596, 0.416], ["Sc", 0.044, 0.0315, 0.1313], ["O", 0.9838, 0.7055, 0.8794], ["O", 0.0082, 0.7123, 0.2574], ["O", 0.732, 0.3376, 0.6368], ["O", 0.0096, 0.5701, 0.4736], ["O", 0.734, 0.2148, 0.3359], ["B", 0.5164, 0.5261, 0.6726], ["Sc", 0.7051, 0.3387, 0.0287], ["O", 0.8134, 0.4099, 0.1664], ["B", 0.9559, 0.2849, 0.6184], ["B", 0.1942, 0.2068, 0.8698], ["O", 0.6336, 0.1809, 0.0345], ["Sc", 0.8649, 0.0202, 0.337], ["O", 0.0708, 0.9124, 0.2769], ["B", 0.3186, 0.2895, 0.6513], ["Sc", 0.7378, 0.0256, 0.0413], ["O", 0.1292, 0.2753, 0.3689], ["O", 0.2192, 0.0656, 0.4042], ["B", 0.6474, 0.2877, 0.3239], ["O", 0.8007, 0.8747, 0.9559], ["Sc", 0.1249, 0.4272, 0.7713], ["O", 0.9334, 0.9028, 0.7052], ["O", 0.458, 0.3044, 0.0642], ["O", 0.5927, 0.1586, 0.6248], ["Sc", 0.3798, 0.3946, 0.9059], ["O", 0.2241, 0.1071, 0.8115], ["Sc", 0.2346, 0.8644, 0.9929], ["O", 0.5167, 0.6351, 0.6394], ["B", 0.9012, 0.3286, 0.1512], ["O", 0.633, 0.4926, 0.0394], ["B", 0.4843, 0.1597, 0.5835], ["Sc", 0.0578, 0.669, 0.0753], ["O", 0.1885, 0.5961, 0.171], ["O", 0.0926, 0.2608, 0.8497], ["O", 0.3981, 0.2377, 0.2479], ["O", 0.1529, 0.9164, 0.8302], ["Sc", 0.3117, 0.2118, 0.3983], ["B", 0.2715, 0.6597, 0.219], ["O", 0.7859, 0.0942, 0.8703], ["O", 0.1344, 0.1958, 0.166], ["O", 0.2969, 0.3628, 0.7408], ["O", 0.8902, 0.8436, 0.3441], ["O", 0.9978, 0.6649, 0.6667], ["B", 0.9915, 0.9705, 0.6289], ["Sc", 0.5965, 0.7081, 0.4955], ["O", 0.5176, 0.4782, 0.7877], ["O", 0.9984, 0.1319, 0.3079], ["O", 0.9631, 0.9919, 0.5118], ["Sc", 0.8771, 0.6691, 0.3872], ["Sc", 0.2509, 0.9372, 0.2844], ["O", 0.9876, 0.3294, 0.228], ["B", 0.9939, 0.8239, 0.2878], ["B", 0.4811, 0.9837, 0.0326], ["B", 0.7206, 0.8395, 0.8726], ["O", 0.5893, 0.8707, 0.5615], ["O", 0.3037, 0.4226, 0.3825], ["O", 0.2693, 0.2523, 0.9509], ["O", 0.7394, 0.3402, 0.8464], ["O", 0.5968, 0.3269, 0.219], ["O", 0.9123, 0.2222, 0.5282], ["O", 0.7076, 0.9218, 0.7754], ["B", 0.9886, 0.6288, 0.7881], ["Sc", 0.5792, 0.3099, 0.7327], ["O", 0.2221, 0.694, 0.9579], ["B", 0.5186, 0.2027, 0.9959], ["Sc", 0.7372, 0.1856, 0.5237], ["O", 0.7805, 0.5902, 0.2528], ["O", 0.2209, 0.4907, 0.9116], ["O", 0.8765, 0.259, 0.0548], ["Sc", 0.601, 0.5481, 0.2103], ["O", 0.6003, 0.3274, 0.4327], ["O", 0.8584, 0.0157, 0.1611], ["O", 0.5464, 0.6787, 0.117], ["O", 0.5836, 0.9529, 0.0854], ["O", 0.7204, 0.0118, 0.4382], ["O", 0.6582, 0.7433, 0.8738], ["O", 0.4176, 0.959, 0.2888], ["O", 0.3513, 0.6097, 0.2984], ["B", 0.7923, 0.3288, 0.7399], ["B", 0.8436, 0.5309, 0.1687], ["B", 0.2762, 0.5915, 0.9442], ["Sc", 0.0764, 0.1326, 0.4761], ["O", 0.066, 0.8487, 0.0475], ["O", 0.785, 0.0688, 0.6587], ["O", 0.4362, 0.4461, 0.2197], ["O", 0.4078, 0.8939, 0.0126], ["O", 0.1523, 0.5375, 0.6176], ["O", 0.5872, 0.5349, 0.407], ["O", 0.0025, 0.0546, 0.9556], ["B", 0.3586, 0.4893, 0.3021], ["B", 0.4685, 0.3254, 0.1919], ["O", 0.0558, 0.3399, 0.6092], ["O", 0.5086, 0.2538, 0.879], ["B", 0.155, 0.0184, 0.771], ["Sc", 0.1467, 0.4252, 0.4704], ["Sc", 0.7584, 0.8968, 0.5835], ["Sc", 0.4762, 0.8199, 0.1879], ["Sc", 0.9358, 0.1965, 0.8998], ["Sc", 0.9749, 0.8784, 0.8914], ["O", 0.5639, 0.7961, 0.3414], ["O", 0.2915, 0.7782, 0.1966]]}, "run_times": ["r²SCAN and HSE06 on the channel's crystal in our DFT code (4 atoms): 11 s on 16 vCPUs (Intel Xeon).", "melt, quench and vibrations of the glass with PET-MAD, 6 runs (120 atoms): 2,685 to 4,186 s each on 4 vCPUs (AMD EPYC).", "r²SCAN relaxation of the glass in our DFT code, 6 runs (120 atoms): 204 to 570 s each on 16 vCPUs (AMD EPYC, Intel Xeon).", "levels of the glass in our DFT code, once with HSE06 and twice with dielectric-dependent PBE0, 6 runs (120 atoms): 371 to 1,030 s each on 16 vCPUs (AMD EPYC, Intel Xeon).", "melt and quench of the insulator on the channel with PET-MAD, 10 runs (302 atoms): 877 to 1,706 s each on 16 vCPUs (AMD EPYC, Intel Xeon).", "r²SCAN relaxation of the stack in our DFT code, 10 runs (392 atoms): 403 to 826 s each on 16 vCPUs (AMD EPYC, Intel Xeon)."]}